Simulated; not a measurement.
{"material": "amorphous La₇₂Al₂₈ oxide", "family": "amorphous high-κ oxides", "design": {"base": "La", "second": "Al", "second_percent": 28, "third": null, "third_percent": 0, "fourth": null, "fourth_percent": 0, "nitrogen": 0}, "nominal_atomic_percent": {"Al": 11.2, "La": 28.8, "O": 60.0}, "method": "One cell of this glass, which learned potentials quenched from the melt and DFT then relaxed. One cell's values scatter about the glass's. Springs kept the hot anions from pairing. So fast a quench leaves more disorder than a real glass has, and the composition may really crystallise or unmix. VASP then calculated the cells in r²SCAN+rVV10 at one k-point, without spin. A cell counts as relaxed if no force is over 0.15 eV/Å. A learned potential proposes how the ions follow a strain or a field, and directions in which it slides are pinned. That can leave one cell's modulus a fifth too high. The moduli are Voigt's averages, an upper bound. Neighbours are counted within 1.32 times the cation's usual distance to its three nearest anions, and their means are over the cations. The mean bond length averages each kind of bond's median. The formation energy is from the elements' crystals and molecules, whose runs had their own cutoff and k-meshes, with no correction. The electrons' responses are plain r²SCAN's. The spectrum is of independent electrons on a finer mesh, with the empty bands raised by HSE06's shift. Tauc's line is fitted where α is 30,000 to 200,000 per cm, and no gap is given where it ends well below the cells' lowest transitions. The index is at 633 nm, from ε∞ in a finite field, with that spectrum's dispersion.", "check_against_measurements": {"summary": "Against measurements on dense films and bulk glasses of oxides and oxynitrides, this method's mean error, and its root-mean-square error in a change, were: density 1% low and 5% (45 cases); Young's modulus 18% low and 21% (29 cases); index 1% high and 3% (34 cases); dielectric constant κ 3% low and 37% (76 cases); Tauc gap 13% low and 23% (31 cases, and 1 with no value). Over amorphous materials of all sorts, they were 1% high and 2% for 50 bond lengths, and 1% high and 13% for 53 coordination numbers. No formation energy or thermal conductivity was compared.", "properties": {"density": {"bar": "met", "least_change_taken_as_resolved": "12%"}, "Young's modulus": {"bar": "missed, with an error in a change of 21% (23% among films), against a bar of 11% and 64% for predicting no change", "least_change_taken_as_resolved": "26%"}, "refractive index": {"bar": "missed, with an error in a change of 4.1% among films, against a bar of 3.5% and 19% for predicting no change", "least_change_taken_as_resolved": "7%"}, "dielectric constant κ": {"bar": "missed, with an error in a change of 37% (45% among films), against a bar of 15% and 90% for predicting no change", "least_change_taken_as_resolved": "57%"}, "Tauc gap": {"bar": "missed, with an error in a change of 23%, against a bar of 9% and 39% for predicting no change", "least_change_taken_as_resolved": "26%"}, "mean bond length": {"bar": "missed, with an error in a change of 2.7% among films, against a bar of 2% and 22% for predicting no change", "least_change_taken_as_resolved": "4%"}, "mean coordination number": {"bar": "missed, with an error in a change of 13% (15% among films), against a bar of 10% and 69% for predicting no change", "least_change_taken_as_resolved": "17%"}}}, "known_limit": "In the comparison with measurements, five of nine films with much La or Zr had a calculated κ of 1.6 to 1.8 times the measured one, though two of LaLuO₃ had a third too little. So a rise in κ that comes from adding either may not be real.", "atoms_in_the_cell": {"Al": 11, "La": 29, "O": 60}, "density_g_per_cm3": 5.588, "youngs_modulus_gpa": 69.511, "mean_coordination": 5.825, "mean_bond_length_angstrom": 2.344, "formation_energy_ev_per_atom": -3.567, "static_dielectric_constant": 21.267, "refractive_index": 1.984, "tauc_gap_ev": 5.195, "bulk_modulus_gpa": 77.33, "shear_modulus_gpa": 25.741, "electronic_dielectric_constant": 3.825, "hse06_gap_between_levels_at_gamma_ev": 4.983, "failures": [], "structure_from_the_learned_potential": {"cubic_cell_side_angstrom": 11.595, "positions_angstrom": {"Al": [[5.798, 5.288, 10.94], [0.098, 9.39, 10.648], [4.262, 9.903, 0.867], [0.452, 9.312, 4.587], [6.354, 0.104, 11.587], [0.911, 0.203, 6.227], [1.01, 1.994, 8.848], [1.386, 2.717, 4.365], [10.294, 6.464, 10.993], [9.05, 6.881, 2.204], [4.4, 6.878, 1.225]], "La": [[10.076, 9.898, 1.696], [3.943, 1.783, 6.21], [5.637, 9.077, 6.806], [10.798, 4.054, 1.686], [9.341, 4.153, 9.494], [3.965, 7.461, 9.632], [9.098, 7.0, 7.037], [1.429, 0.75, 0.892], [7.517, 3.507, 1.152], [3.74, 6.845, 4.592], [9.612, 2.592, 6.518], [3.19, 10.598, 3.943], [6.924, 1.075, 3.633], [9.8, 0.837, 10.609], [10.507, 1.051, 3.567], [8.179, 8.998, 9.804], [1.853, 4.896, 10.794], [6.755, 0.778, 8.301], [0.926, 8.083, 7.529], [3.104, 10.817, 9.014], [7.359, 4.935, 4.375], [4.339, 2.709, 10.271], [9.034, 10.307, 6.104], [1.365, 7.814, 1.549], [6.031, 5.015, 7.777], [11.531, 6.226, 4.363], [3.901, 3.545, 2.429], [6.798, 8.904, 3.064], [1.363, 4.618, 7.161]], "O": [[6.085, 3.348, 3.276], [3.85, 9.502, 10.815], [1.72, 0.89, 7.635], [1.788, 1.07, 4.957], [7.666, 11.327, 10.474], [7.864, 1.027, 5.928], [10.796, 0.487, 6.047], [8.211, 4.627, 6.827], [7.372, 10.219, 7.87], [1.729, 8.328, 3.839], [3.411, 8.813, 7.846], [4.199, 5.796, 2.583], [1.934, 6.43, 5.876], [0.896, 2.379, 2.708], [9.323, 5.876, 0.761], [5.26, 2.74, 7.896], [11.313, 3.006, 8.213], [11.061, 5.921, 6.927], [5.692, 6.863, 0.043], [5.102, 0.552, 10.361], [5.294, 4.064, 0.52], [10.668, 7.75, 2.603], [9.274, 6.628, 9.567], [4.662, 11.424, 7.311], [1.355, 10.122, 5.929], [8.764, 1.97, 8.657], [0.89, 5.494, 2.186], [6.753, 1.42, 1.077], [8.566, 10.863, 3.489], [2.726, 2.851, 0.384], [3.271, 11.115, 1.701], [9.39, 2.963, 11.507], [5.52, 5.759, 5.665], [2.97, 6.662, 0.187], [1.058, 9.626, 9.237], [2.317, 3.175, 9.038], [4.767, 9.027, 4.619], [9.742, 8.923, 7.997], [5.94, 10.38, 1.08], [8.383, 8.441, 1.414], [0.091, 10.58, 3.461], [9.584, 5.419, 3.366], [11.501, 7.691, 11.148], [7.139, 4.458, 10.209], [11.205, 4.927, 10.849], [4.529, 5.109, 9.712], [10.879, 8.354, 5.468], [7.361, 6.683, 2.971], [6.201, 7.377, 8.408], [0.002, 3.442, 5.156], [4.142, 8.472, 1.933], [0.648, 1.074, 10.271], [10.65, 0.682, 1.274], [1.896, 6.253, 8.85], [10.067, 10.046, 10.747], [8.836, 2.626, 3.163], [0.821, 9.963, 0.559], [7.664, 8.542, 5.477], [4.71, 0.742, 4.327], [2.868, 3.58, 4.735]]}}, "structure_relaxed_by_dft": {"cubic_cell_side_angstrom": 11.624, "positions_angstrom": {"Al": [[5.82, 5.31, 10.969], [0.098, 9.404, 10.667], [4.264, 9.933, 0.889], [0.445, 9.342, 4.589], [6.356, 0.11, 11.622], [0.907, 0.203, 6.24], [1.017, 1.988, 8.879], [1.397, 2.718, 4.382], [10.314, 6.488, 11.025], [9.088, 6.891, 2.21], [4.409, 6.891, 1.233]], "La": [[10.077, 9.921, 1.689], [3.943, 1.782, 6.24], [5.663, 9.094, 6.834], [10.852, 4.082, 1.68], [9.37, 4.16, 9.529], [3.993, 7.496, 9.679], [9.138, 7.022, 7.026], [1.417, 0.742, 0.904], [7.548, 3.524, 1.154], [3.762, 6.865, 4.606], [9.633, 2.568, 6.539], [3.209, 10.623, 3.976], [6.927, 1.075, 3.617], [9.814, 0.823, 10.638], [10.529, 1.068, 3.563], [8.2, 9.007, 9.779], [1.851, 4.929, 10.802], [6.768, 0.785, 8.326], [0.96, 8.088, 7.533], [3.092, 10.834, 9.028], [7.381, 4.942, 4.388], [4.357, 2.733, 10.303], [9.051, 10.345, 6.085], [1.373, 7.862, 1.546], [6.077, 5.037, 7.814], [11.583, 6.253, 4.365], [3.913, 3.556, 2.442], [6.822, 8.909, 3.077], [1.343, 4.609, 7.174]], "O": [[6.093, 3.351, 3.298], [3.856, 9.547, 10.857], [1.715, 0.883, 7.658], [1.787, 1.067, 4.971], [7.668, 11.344, 10.511], [7.894, 1.026, 5.925], [10.818, 0.486, 6.065], [8.234, 4.643, 6.83], [7.395, 10.26, 7.868], [1.72, 8.347, 3.851], [3.44, 8.826, 7.873], [4.217, 5.816, 2.599], [1.965, 6.423, 5.887], [0.887, 2.383, 2.726], [9.353, 5.883, 0.765], [5.294, 2.764, 7.893], [11.341, 2.994, 8.245], [11.105, 5.947, 6.953], [5.698, 6.882, 0.048], [5.1, 0.571, 10.401], [5.309, 4.094, 0.523], [10.698, 7.775, 2.595], [9.289, 6.654, 9.599], [4.667, 11.452, 7.342], [1.355, 10.152, 5.928], [8.785, 1.966, 8.681], [0.897, 5.523, 2.195], [6.776, 1.443, 1.06], [8.543, 10.87, 3.48], [2.735, 2.848, 0.393], [3.239, 11.116, 1.728], [9.413, 2.965, 11.529], [5.573, 5.839, 5.716], [2.976, 6.676, 0.196], [1.064, 9.621, 9.255], [2.325, 3.175, 9.053], [4.783, 9.057, 4.64], [9.757, 8.938, 7.982], [5.93, 10.446, 1.125], [8.405, 8.442, 1.414], [0.043, 10.607, 3.473], [9.636, 5.432, 3.371], [11.534, 7.705, 11.171], [7.153, 4.474, 10.224], [11.231, 4.949, 10.879], [4.553, 5.137, 9.735], [10.914, 8.368, 5.469], [7.409, 6.684, 2.985], [6.228, 7.441, 8.477], [0.02, 3.443, 5.189], [4.149, 8.488, 1.936], [0.662, 1.051, 10.3], [10.664, 0.69, 1.273], [1.924, 6.266, 8.859], [10.09, 10.055, 10.76], [8.838, 2.631, 3.192], [0.801, 9.985, 0.555], [7.679, 8.582, 5.48], [4.72, 0.747, 4.349], [2.882, 3.575, 4.752]]}}, "run_times": ["melt and quench on the learned potential PET-MAD-S 1.6, 3 runs (100 atoms): 7,388 to 7,962 s each on 4 vCPUs (AMD EPYC).", "r²SCAN+rVV10 relaxation in VASP, 6 runs (100 atoms): 562 to 898 s each on 16 vCPUs (AMD EPYC, Intel Xeon).", "r²SCAN response to a field in VASP, 4 runs (100 atoms): 1,899 to 4,425 s each on 16 vCPUs (AMD EPYC, Intel Xeon).", "a step, with no result: 5,065 s on 16 vCPUs (AMD EPYC).", "r²SCAN+rVV10 force constants in VASP, 4 runs (100 atoms): 1,024 to 1,398 s each on 16 vCPUs (AMD EPYC, Intel Xeon).", "r²SCAN+rVV10 elastic constants in VASP, 5 runs (100 atoms): 1,385 to 4,356 s each on 16 vCPUs (AMD EPYC).", "HSE06 levels in VASP, 4 runs (100 atoms): 347 to 497 s each on 16 vCPUs (AMD EPYC, Intel Xeon).", "r²SCAN optical spectrum in VASP, 4 runs (100 atoms): 910 to 1,988 s each on 16 vCPUs (AMD EPYC, Intel Xeon).", "melt and quench on the learned potential PET-MAD-S 1.6 (with VASP's single points, to correct its pressure), 3 runs (100 atoms): 7,757 to 8,150 s each on 4 vCPUs (AMD EPYC).", "r²SCAN+rVV10 elastic constants in VASP, with no result: 2,578 s on 16 vCPUs (AMD EPYC)."]}